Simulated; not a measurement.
{"material": "amorphous Sb₂₃Ge₆In₆Te₆₅", "family": "selector and phase-change alloys", "design": {"base": "Te", "second": "Ge", "second_percent": 6, "third": "Sb", "third_percent": 23, "fourth": "In", "fourth_percent": 6}, "nominal_atomic_percent": {"Ge": 6.0, "In": 6.0, "Sb": 23.0, "Te": 65.0}, "method": "One cell of this glass, which learned potentials quenched from the melt and DFT then relaxed. One cell's values scatter about the glass's. The melts were cooled under a load, which was chosen to bring six trial glasses near their measured densities. So fast a quench leaves more disorder than a real glass has, and the composition may really crystallise or unmix. VASP then calculated the cells in r²SCAN+rVV10 at one k-point, without spin. A cell counts as relaxed if no force is over 0.15 eV/Å. A learned potential proposes how the ions follow a strain or a field, and directions in which it slides are pinned. That can leave one cell's modulus a fifth too high. The moduli are Voigt's averages, an upper bound. Neighbours are counted within 0.4 Å of the sum of their covalent radii but not across four-membered rings, and their means are over the atoms. The mean bond length averages each kind of bond's median. The formation energy is from the elements' crystals and molecules, whose runs had their own cutoff and k-meshes, with no correction. The electrons' responses are plain r²SCAN's. The spectrum is of independent electrons on a finer mesh, with the empty bands raised by HSE06's shift. Tauc's line is fitted where α is 100,000 to 400,000 per cm. The index is at 1550 nm, from that spectrum alone. The index leaves out the defects' absorption, below the Tauc gap or under 0.25 eV in r²SCAN. A nearly gapless cell's index can be a fifth from the others'.", "check_against_measurements": {"summary": "Against measurements on chalcogenide films and glasses, this method's mean error, and its root-mean-square error in a change, were: density 3% low and 4% (32 cases, and 1 with no value); Young's modulus 14% low and 20% (32 cases); index 7% high and 11% (18 cases); dielectric constant κ 4% high and 24% (8 cases, and 2 with no value); Tauc gap 22% low and 29% (27 cases). Over amorphous materials of all sorts, they were 1% high and 2% for 50 bond lengths, and 1% high and 13% for 53 coordination numbers. Between like materials the Tauc gap did no better than predicting no change. There were too few cases to judge dielectric constant κ. No formation energy or thermal conductivity was compared.", "properties": {"density": {"bar": "met", "least_change_taken_as_resolved": "10%"}, "Young's modulus": {"bar": "missed, with an error in a change of 20%, against a bar of 13% and 44% for predicting no change", "least_change_taken_as_resolved": "22%"}, "refractive index": {"bar": "missed, with an error in a change of 11%, against a bar of 3.5% and 22% for predicting no change", "least_change_taken_as_resolved": "13%"}, "mean bond length": {"bar": "missed, with an error in a change of 2.7% among films, against a bar of 2% and 22% for predicting no change", "least_change_taken_as_resolved": "4%"}, "mean coordination number": {"bar": "missed, with an error in a change of 13% (15% among films), against a bar of 10% and 69% for predicting no change", "least_change_taken_as_resolved": "17%"}}, "failed": {"Tauc gap, between like materials": "an error in a change of 29%, against a bar of 9% and 24% for predicting no change"}}, "atoms_in_the_cell": {"Ge": 6, "In": 6, "Sb": 24, "Te": 67}, "density_g_per_cm3": 5.732, "youngs_modulus_gpa": 20.522, "mean_coordination": 2.66, "mean_bond_length_angstrom": 2.851, "formation_energy_ev_per_atom": -0.035, "bulk_modulus_gpa": 17.015, "shear_modulus_gpa": 7.899, "failures": [], "structure_from_the_learned_potential": {"cubic_cell_side_angstrom": 15.187, "positions_angstrom": {"Ge": [[10.277, 7.983, 1.721], [5.79, 5.423, 2.848], [9.061, 4.843, 3.995], [12.097, 1.43, 9.781], [4.298, 14.505, 5.754], [14.153, 8.4, 1.564]], "In": [[3.601, 7.693, 8.76], [12.017, 11.685, 0.382], [13.302, 3.933, 12.92], [1.496, 5.193, 11.797], [1.74, 10.521, 10.624], [1.187, 13.831, 8.383]], "Sb": [[14.354, 15.181, 14.284], [6.088, 1.332, 8.855], [13.297, 6.581, 10.19], [3.33, 9.009, 1.039], [9.774, 2.063, 11.087], [13.259, 0.162, 6.283], [10.339, 12.549, 7.945], [5.903, 5.08, 10.345], [4.159, 4.72, 6.549], [6.554, 11.263, 5.507], [12.667, 5.876, 4.051], [1.288, 0.18, 4.147], [1.298, 3.138, 0.752], [6.923, 12.641, 10.094], [13.32, 10.663, 9.018], [7.944, 9.654, 12.973], [8.409, 6.127, 13.481], [10.406, 8.133, 7.94], [7.532, 2.67, 0.49], [9.435, 14.601, 13.444], [0.507, 11.59, 14.339], [4.381, 5.197, 14.444], [9.532, 1.356, 6.605], [10.63, 0.1, 1.978]], "Te": [[6.511, 0.115, 14.792], [5.958, 6.731, 7.501], [1.732, 6.147, 7.338], [3.245, 5.83, 4.011], [8.483, 5.453, 1.542], [2.391, 2.929, 13.28], [14.185, 12.868, 4.903], [8.176, 1.237, 3.038], [10.351, 1.828, 14.898], [12.184, 14.375, 12.595], [3.596, 10.431, 8.505], [14.858, 7.718, 4.129], [8.942, 11.135, 4.004], [13.322, 10.231, 13.63], [14.36, 2.103, 11.008], [1.031, 10.634, 1.796], [0.43, 11.57, 6.874], [6.703, 3.722, 12.832], [10.342, 8.49, 14.142], [0.599, 13.068, 11.046], [12.385, 6.231, 7.441], [1.892, 0.433, 1.216], [13.645, 2.596, 0.206], [13.682, 13.741, 1.406], [10.833, 4.684, 11.815], [3.748, 1.66, 4.749], [4.051, 14.098, 8.355], [9.453, 12.93, 0.61], [14.048, 1.736, 3.709], [5.19, 10.792, 11.516], [3.752, 6.88, 11.496], [10.458, 14.056, 5.406], [7.56, 9.541, 2.061], [12.119, 9.959, 2.619], [3.97, 3.146, 9.503], [11.928, 10.136, 6.573], [8.95, 14.944, 8.987], [5.693, 11.702, 14.1], [0.373, 4.406, 9.287], [2.087, 6.539, 0.646], [6.194, 0.263, 11.526], [6.786, 3.902, 4.892], [6.756, 8.0, 4.414], [8.257, 3.464, 9.062], [11.463, 8.916, 10.545], [6.333, 14.458, 2.311], [3.797, 8.663, 3.925], [4.724, 3.326, 1.405], [1.971, 9.462, 13.186], [10.916, 3.035, 4.008], [11.921, 2.68, 7.458], [15.185, 8.56, 9.165], [0.643, 1.056, 7.165], [7.932, 10.669, 8.069], [6.182, 7.592, 14.856], [6.836, 14.12, 5.574], [7.924, 7.548, 11.02], [3.378, 14.352, 11.665], [9.663, 7.282, 4.818], [12.797, 14.17, 8.974], [14.554, 6.441, 13.108], [5.006, 11.486, 2.787], [12.304, 6.08, 1.235], [9.272, 11.933, 11.562], [3.48, 13.457, 14.252], [15.061, 4.397, 4.064], [2.999, 12.662, 4.405]]}}, "structure_relaxed_by_dft": {"cubic_cell_side_angstrom": 15.396, "positions_angstrom": {"Ge": [[10.489, 8.056, 1.701], [6.126, 5.66, 2.678], [9.295, 4.818, 4.057], [12.253, 1.478, 9.899], [4.271, 14.574, 5.898], [14.39, 8.425, 1.46]], "In": [[3.71, 7.855, 8.951], [12.316, 11.923, 0.422], [13.402, 4.005, 13.047], [1.453, 5.282, 11.884], [1.641, 10.537, 10.883], [1.244, 13.967, 8.638]], "Sb": [[14.52, 0.033, 14.446], [6.161, 1.352, 9.025], [13.309, 6.827, 10.325], [3.477, 9.148, 1.289], [9.92, 2.095, 11.226], [13.582, 0.073, 6.467], [10.421, 12.773, 7.926], [5.916, 5.118, 10.51], [4.171, 4.874, 6.635], [6.63, 11.485, 5.369], [12.924, 5.854, 4.086], [1.348, 0.147, 3.606], [0.968, 3.549, 0.423], [6.928, 12.903, 10.31], [13.485, 10.852, 9.03], [8.077, 9.839, 13.263], [8.427, 6.227, 13.724], [10.438, 8.384, 7.913], [7.515, 2.617, 0.402], [9.543, 14.745, 13.631], [0.569, 11.607, 14.54], [4.427, 5.239, 14.678], [9.706, 1.354, 6.698], [10.736, 0.291, 1.917]], "Te": [[6.633, 15.386, 14.94], [5.996, 6.798, 7.64], [1.805, 6.351, 7.496], [3.438, 5.955, 4.002], [8.746, 5.298, 1.563], [2.257, 2.978, 13.327], [14.358, 12.903, 5.215], [8.238, 1.301, 2.985], [10.406, 1.822, 14.956], [12.369, 14.568, 12.806], [3.593, 10.613, 8.84], [15.14, 7.758, 4.053], [9.092, 11.481, 3.894], [13.502, 10.386, 13.824], [14.498, 2.26, 11.078], [1.051, 10.65, 1.829], [0.615, 11.659, 7.064], [6.688, 3.833, 13.021], [10.439, 8.56, 14.325], [0.533, 13.144, 11.274], [12.367, 6.341, 7.701], [1.968, 0.933, 0.949], [13.666, 2.604, 0.132], [14.085, 13.929, 1.39], [10.903, 4.693, 11.981], [3.636, 1.442, 4.744], [4.111, 14.307, 8.516], [9.718, 13.171, 0.631], [14.536, 1.842, 3.936], [5.201, 11.058, 11.793], [3.798, 6.9, 11.657], [10.601, 14.267, 5.448], [7.879, 9.709, 2.098], [12.352, 10.041, 2.562], [4.008, 3.191, 9.604], [12.155, 10.288, 6.566], [9.063, 15.121, 9.069], [5.643, 11.698, 14.446], [0.298, 4.556, 9.365], [2.245, 6.677, 0.824], [6.187, 0.234, 11.649], [6.956, 4.092, 4.896], [7.139, 8.13, 4.329], [8.374, 3.405, 9.191], [11.52, 9.181, 10.537], [6.459, 14.594, 2.317], [3.943, 8.668, 4.177], [4.859, 3.44, 1.488], [2.015, 9.443, 13.408], [11.178, 3.021, 4.159], [12.087, 2.667, 7.567], [15.314, 8.708, 9.298], [0.66, 0.966, 7.478], [8.051, 11.008, 7.979], [6.216, 7.494, 15.239], [6.834, 14.327, 5.545], [7.923, 7.74, 11.324], [3.195, 14.378, 12.084], [9.97, 7.285, 4.838], [12.899, 14.393, 9.202], [14.817, 6.379, 13.465], [4.93, 11.885, 2.748], [12.488, 6.081, 1.303], [9.283, 12.085, 11.767], [3.468, 13.543, 14.654], [0.097, 4.728, 4.02], [3.116, 12.469, 4.825]]}}, "run_times": ["melt and quench on a learned NEP in LAMMPS, and an anneal on PET-MAD-S 1.6, 6 runs (97 to 103 atoms): 993 to 1,352 s each on 4 vCPUs (AMD EPYC).", "r²SCAN+rVV10 relaxation in VASP, 6 runs (97 to 103 atoms): 611 to 2,704 s each on 16 vCPUs (AMD EPYC, Intel Xeon).", "r²SCAN response to a field in VASP, 3 runs (97 to 103 atoms): 3,047 to 6,725 s each on 16 vCPUs (AMD EPYC, Intel Xeon).", "r²SCAN+rVV10 elastic constants in VASP, 6 runs (97 to 103 atoms): 1,007 to 2,270 s each on 16 vCPUs (AMD EPYC, Intel Xeon).", "HSE06 levels in VASP, 4 runs (97 to 103 atoms): 184 to 245 s each on 16 vCPUs (AMD EPYC, Intel Xeon).", "r²SCAN optical spectrum in VASP, 4 runs (97 to 103 atoms): 509 to 975 s each on 16 vCPUs (AMD EPYC, Intel Xeon).", "r²SCAN+rVV10 force constants in VASP (103 atoms): 616 s on 16 vCPUs (AMD EPYC).", "r²SCAN response to a field in VASP, with no result: 9,258 s on 16 vCPUs (AMD EPYC)."]}